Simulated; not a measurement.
{"formula": "CaCu2O4", "space_group": "I4_1/a", "property": "point defect", "of": {"defect": "Cu on Ca's site"}, "method": {"name": "r²SCAN supercell at one k-point, searched from several starting structures in PBEsol, corrected for its size, and set against HSE06's band edges", "program": "VASP 6.6.1, with our DFT code for the band edges and the permittivity, and pydefect 0.10.1 for the correction", "known_error": "This sort of defect wasn't checked systematically, but donors' levels deeper than 0.1 eV were 0.4 eV from measured ones on average, and anion vacancies' 0.6 eV; formation energies were 0.5 eV off for Schottky and Frenkel pairs, nearly all in halides, and a like calculation of neutral oxygen vacancies was 0.8 eV off."}, "notes": ["Charges from +3 to −1 were calculated, in a supercell of 84 atoms whose images lie 10.2 Å apart. There, at one mean-value k-point, away from Γ, VASP relaxed 21 defect structures with PBEsol, and then, with r²SCAN, the best at each charge that the defect held. A relaxation stops, often at its first step in the second functional, once it is predicted to gain under 4 meV more in the first or 8 meV in the second, and that gain is counted. One that runs out of steps may have up to 50 meV left. The size correction (after Kumagai and Oba) uses a static permittivity of 10.1 to 14.5 by axis.", "The remaining notes are on the crystal's structure and ground state.", "In our tests on oxides and fluorides of Cu or Ag that is beyond divalent, the gap in r²SCAN was typically 45 to 65% narrower than HSE06's, which may itself be too wide."], "caution": "Some of these results are doubtful; see the notes after them.", "values": {"host_band_gap_eV": 2.27, "stable_charges": null, "transition_levels": [{"charges": "+1/0", "above_valence_band_eV": null, "below_conduction_band_eV": null}, {"charges": "0/-1", "above_valence_band_eV": 1.98, "below_conduction_band_eV": 0.29}], "formation_energy_with_fermi_level_at_valence_band_top_eV": {"+1": null, "0": 1.98, "-1": 3.96}, "formation_energy_with_fermi_level_in_mid_gap_eV": 1.98, "growth_for_these_energies": {"chemical_potentials_from_elements_at_0_K_eV": {"Cu": -0.7, "Ca": -5.58}, "in_equilibrium_with": ["solid CaCu₃O₄ from the Materials Project", "solid Ca₂CuO₃ from the Materials Project"]}, "unpaired_electrons": {"+1": 0, "0": 1, "-1": 0}}, "structure": {"origin_choice": 2, "cell": {"a": 5.706, "c": 9.391}, "sites": [["Ca", "4a", 0, 0.25, 0.125], ["Cu", "8d", 0, 0, 0.5], ["O", "16f", 0.1423, 0.0246, 0.3257]], "relaxed_in": "r²SCAN", "starting_structure": "a calculated one from the Materials Project"}, "ground_state": {"method": "r²SCAN", "program": "our DFT code", "energy_above_hull_meV_per_atom": 0, "magnetic_order": "none"}, "notes_on_the_results": {"notes": ["Aligned by the mean electrostatic potential, HSE06's valence-band top lies 0.99 eV below r²SCAN's, and its conduction-band bottom 0.36 eV above r²SCAN's, whose gap is 0.91 eV with the supercell's settings. Unless it is said below, a deep level stays put while those edges move, so its depth changes by that edge's shift.", "At a charge of +1, it has 8 O at 2.12 to 2.41 Å, where Ca had 8 O at 2.42 to 2.46 Å. At a charge of 0, with one unpaired electron and 56% of the atoms' spin on one Cu, it has 6 O at 2.10 to 2.36 Å, where Ca had 8 O at 2.42 to 2.46 Å (of which 2 O are now 2.64 Å away), and lies 0.3 Å off the site. At a charge of −1, it has 6 O at 2.08 to 2.37 Å, where Ca had 8 O at 2.42 to 2.46 Å (of which 2 O are now 2.70 Å away), and lies 0.4 Å off the site.", "By these energies the crystal can't form from O₂ at 1000 K and 1 bar (−1.10 eV for O), so the growth that needs the least of that gas is taken, whether or not it is the best.", "The following capture's numbers are only for information, and aren't settled, since the energy of one of its two charges isn't. At a charge of +1 the defect can capture an electron from the conduction-band bottom, which frees 1.62 eV. The atoms then move, by 2.9 amu^½ Å in mass-weighted distance, and give 0.17 eV to phonons, so the emission peaks at 1.45 eV. Of that relaxation, 0.06 eV is the correction for the cell's size, mostly for the ions' polarisation beyond it. The motion and its forces are only those within the cell. By the forces that set off that motion, the phonons' mean energy is 24 meV, and so the Huang–Rhys factor is 6.8. That makes the band 0.15 eV wide at half its height in the cold, and 0.23 eV at 300 K. The two states' parabolas cross 3.1 eV up, which is the classical barrier to capture without light. Any error in HSE06's gap passes into these energies.", "Where Cu has a partly filled d or f shell, its levels are less sure, since r²SCAN misplaces such a shell. At a charge of +2 a state with three unpaired electrons lay lowest in PBEsol, but had some of its charge in a band. So the one that was kept, with one unpaired electron, may be an excited state, and that charge more stable than it seems.", "A separate search, for the crystal's doping limits, found this defect lower, with a formation energy at the valence-band top of 0.97 eV at a charge of +1. So which charges are stable isn't settled, nor is any level or energy that this undercuts.", "These numbers aren't settled, and are only for information. The charges that came out stable are +1, 0 and −1. With the Fermi level at the valence-band top, the formation energy came out at 1.61 eV at a charge of +3, 2.16 eV at +2 and 1.32 eV at +1. Counted from the valence-band top, the runs put the level (+1/0) at 0.65 eV.", "The level (0/−1) lies inside r²SCAN's own conduction band, and would leave the gap if it moved with that edge to HSE06's. Each charge's spin was chosen at a k-point that splits degenerate levels, and in PBEsol unless another came close there, so a higher one may be the true one. Only the nearest neighbours are listed, so longer bonds may be left out.", "The remaining notes are on the crystal's structure and ground state.", "Learned potentials relaxed some other structures of this formula and put them higher, and DFT didn't calculate them, so one may still be lower."]}, "run_times": {"this_property": ["Our DFT code, r²SCAN single point (14 atoms, 4×4×4 k-mesh): 4 s on 4 vCPUs (AMD EPYC 9R45).", "Our DFT code, HSE06 single point with band energies (14 atoms, 5×5×5 k-mesh, bands at 2 k-points): 71 s on 16 vCPUs (AMD EPYC).", "Our DFT code, r²SCAN single point with band energies (14 atoms, 5×5×5 k-mesh, bands at 4 k-points): 27 s on 4 vCPUs (AMD EPYC 7571).", "Our DFT code, r²SCAN DFPT Γ-point phonons, permittivity and Born charges with their ground state (14 atoms, 144 k-points, further k-points of its own for the field's response): 92 s on 16 vCPUs (AMD EPYC).", "pydefect, finite-size charge corrections, 24 runs: 2 to 4 s each on 4 vCPUs, summing to 64 s.", "Its runs, timed or not, include those on the perfect crystal, and any on an element, but not those behind its hull of competing phases."]}}